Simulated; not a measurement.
{"formula": "LaAu2(SO4)4", "space_group": "C2/m", "property": "dielectric response", "method": {"name": "r²SCAN finite displacements for the vibrations and the Born charges, by forces and Berry phases, and HSE06 perturbation theory for the electronic permittivity, at 0 K, in its magnetic order", "program": "dft", "known_error": "In our tests of this method on magnetic insulators in which HSE06 gave a value, most of them with a U, the electronic permittivity was typically 5% from the measured one (12 crystals, whose mean errors reached 10%), and the static one typically 7% (15, many measured at room temperature, whose mean errors reached 21%), but no tested crystal had a moment on a 4d or 5d metal."}, "notes": ["Perturbation theory here doesn't take r²SCAN with spin, so the electronic permittivity is HSE06's, on the same structure.", "The indices and the reflectance, at normal incidence, hold well below the gap and above the vibrations, and the polarisability is by Clausius and Mossotti's relation. A single permittivity is a mean over directions, and the single index and the reflectance follow from the mean electronic permittivity. The principal indices are listed lowest first, and the birefringence is their spread.", "Tensors have x along a and y in the plane of a and b, and a Born tensor is that of the atom at its site's listed position, with a row for each direction of the field. An element's sites are numbered in the structure's order.", "The listed frequencies are harmonic, at Γ and transverse, with each degenerate set given once. Stability away from Γ wasn't calculated.", "The values leave out spin–orbit coupling.", "The remaining notes are on the crystal's structure and ground state.", "r²SCAN can choose the wrong magnetic order, or give one to a crystal that really has none."], "caution": "Some of these results are doubtful; see the notes after them.", "structure": {"cell": {"a": 9.143, "b": 9.056, "c": 8.73, "beta": 108.98}, "sites": [["La", "2a", 0, 0, 0], ["Au", "2c", 0, 0, 0.5], ["Au", "2d", 0, 0.5, 0.5], ["S", "8j", 0.1683, 0.2519, 0.736], ["O", "8j", 0.0246, 0.3502, 0.675], ["O", "8j", 0.1397, 0.1632, 0.8626], ["O", "8j", 0.1795, 0.1589, 0.6001], ["O", "8j", 0.1934, 0.1572, 0.207]], "relaxed_in": "r²SCAN", "starting_structure": "a guess, made by putting other elements into another crystal's structure, and relaxing or resizing it with learned potentials"}, "values": {"static_permittivity": 7.21, "electronic_permittivity": 2.97, "ionic_permittivity": 4.24, "refractive_index": 1.72, "principal_refractive_indices": [1.551, 1.75, 1.854], "birefringence": 0.303, "reflectance_below_the_gap": 0.07, "electronic_polarisability_Å3_per_formula_unit": 32.3, "static_permittivity_tensor": [[5.39, 0, 0.96], [0, 8.57, 0], [0.96, 0, 7.68]], "electronic_permittivity_tensor": [[2.48, 0, 0.21], [0, 3.44, 0], [0.21, 0, 2.99]], "born_charges_e": [{"site": "La", "mean": 5.29, "tensor": [[4.68, 0, 0.87], [0, 5.13, 0], [-0.76, 0, 6.05]]}, {"site": "Au1", "mean": 2.01, "tensor": [[1.52, 0, 0.68], [0, 3.21, 0], [0.98, 0, 1.28]]}, {"site": "Au2", "mean": 2.21, "tensor": [[0.79, 0, 0.13], [0, 3.43, 0], [-0.05, 0, 2.4]]}, {"site": "S", "mean": 3.97, "tensor": [[3.16, 0.77, 0.27], [-1.76, 4.76, 0.61], [0.94, -0.16, 4.0]]}, {"site": "O1", "mean": -1.36, "tensor": [[-0.97, 0.29, -0.25], [1.2, -1.97, 0.9], [-0.75, 0.83, -1.14]]}, {"site": "O2", "mean": -1.78, "tensor": [[-1.3, -0.64, 0.52], [-0.4, -1.92, 0.83], [0.6, 1.0, -2.11]]}, {"site": "O3", "mean": -1.44, "tensor": [[-0.78, -0.29, -0.15], [0.33, -2.06, -1.3], [0.05, -0.7, -1.47]]}, {"site": "O4", "mean": -1.78, "tensor": [[-1.86, -1.0, -0.8], [-0.56, -1.77, -0.69], [-0.88, -0.74, -1.71]]}], "infrared_active_frequencies_cm-1": [73, 78, 87, 93, 95, 102, 125, 144, 152, 171, 176, 187, 197, 230, 266, 286, 305, 318, 423, 432, 542, 555, 569, 577, 587, 589, 686, 686, 889, 900, 1003, 1013, 1098, 1120, 1211, 1213], "permittivity_that_each_adds": [0.0, 0.01, 0.1, 0.13, 0.06, 0.01, 0.54, 0.47, 0.9, 0.06, 0.19, 0.16, 0.14, 0.02, 0.04, 0.17, 0.39, 0.0, 0.0, 0.0, 0.02, 0.01, 0.02, 0.02, 0.02, 0.02, 0.02, 0.0, 0.19, 0.07, 0.1, 0.01, 0.01, 0.17, 0.06, 0.08], "other_optical_frequencies_cm-1": [91, 96, 108, 128, 158, 165, 176, 188, 200, 276, 290, 313, 405, 438, 502, 538, 559, 575, 576, 590, 651, 657, 937, 950, 1012, 1071, 1114, 1197, 1198, 1224], "highest_polar_longitudinal_frequency_cm-1": 1277}, "ground_state": {"method": "r²SCAN", "program": "dft", "energy_above_hull_meV_per_atom": 3, "magnetic_order": "ferromagnetic", "kind_of_order_is_decided_in_this_method": false}, "notes_on_the_results": {"notes": ["Of the 4.24 that the ions add to the mean permittivity, 0.90 comes from the vibration at 152 cm⁻¹ (kinetic energy 43% La, 39% O and 11% S), 0.54 from that at 125 cm⁻¹ (64% La and 25% Au) and 0.47 from that at 144 cm⁻¹ (77% O and 16% La). The lowest vibration that adds 0.1 or more is at 87 cm⁻¹ (51% Au, 29% O and 15% La), and adds 0.10. The polar vibrations' mean frequency, weighted by what each adds and taken over inverse squares, is 164 cm⁻¹.", "The lowest optical vibration's kinetic energy is 79% Au and 12% O, and the highest one's 61% O and 39% S.", "Where the gap without exact exchange is narrow or closed, as it is here, HSE06's electronic permittivity can be far off.", "The structure's symmetry forbids piezoelectricity.", "For comparison, the crystal was relaxed again and calculated wholly in PBEsol, with a U of 2.5 eV on Au. Its volume there is 1.4% larger. Its gap on the k-mesh is then 0.79 eV. That gives a mean electronic permittivity of 3.43 and a static one of 8.03, with the lowest vibration at 71 cm⁻¹. That relaxation, and any run in PBEsol with phonons or Berry phases, count in this record's times, but not in its values.", "The remaining notes are on the crystal's structure and ground state.", "The magnetic order is undecided, since the lowest states are too close to rank with confidence.", "The gap depends on the order: in r²SCAN and on the same k-points, another state, with opposed spins and no net moment, has a gap that is 0.05 eV wider.", "Without a U, the gap in r²SCAN of a compound with moments on an open d shell can be several times too narrow."]}, "run_times": {"this_property": ["r²SCAN finite-difference Γ-point phonons with their ground state (23 atoms, 75 k-points, spin-polarised): 8.6 min on 16 vCPUs (AMD EPYC).", "r²SCAN single point with Berry-phase polarisation, 37 runs (23 atoms, 180 k-points, spin-polarised): 16 to 81 s each on 16 vCPUs (AMD EPYC), summing to 35 min.", "HSE06 single point (23 atoms, 30 k-points, spin-polarised): 50 s on 16 vCPUs (AMD EPYC).", "HSE06 DFPT permittivity and Born charges with their ground state (23 atoms, 30 k-points, further k-points of its own for the field's response, spin-polarised): 9.8 min on 32 vCPUs (AMD EPYC).", "PBEsol+U single point, 4 runs (23 atoms, spin-polarised): from 11 s (18 k-points, light settings) to 22 s (32 k-points) on 4 vCPUs (AMD EPYC), summing to 64 s.", "PBEsol+U single point, 2 runs (23 atoms, spin-polarised): 15 s (128 k-points) and 16 s (147 k-points) on 16 vCPUs (AMD EPYC).", "PBEsol+U search for the lowest filling of the orbitals, 2 runs (23 atoms, 9 k-points, spin-polarised, light settings): 9 to 10 s each on 4 vCPUs (AMD EPYC).", "PBEsol+U relaxation (23 atoms, 64 k-points, spin-polarised, 10 steps): 33 s on 16 vCPUs (AMD EPYC).", "PBEsol+U single point with band energies, 3 runs (23 atoms, 147 k-points, spin-polarised): from 14 s (bands at 15 k-points) to 33 s (bands at 120 k-points) on 16 vCPUs (AMD EPYC), summing to 73 s.", "PBEsol+U DFPT Γ-point phonons, permittivity and Born charges with their ground state (23 atoms, 75 k-points, further k-points of its own for the field's response, spin-polarised): 2.9 min on 16 vCPUs (AMD EPYC).", "Together these used 18 vCPU-hours."]}}